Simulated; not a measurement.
{"formula": "ScMo6S8", "space_group": "R-3", "property": "Bader charges", "method": {"name": "r²SCAN, with Bader's analysis of the density", "program": "our DFT code", "known_error": "In our tests on over 100 crystals, our DFT code's and VASP's mean charges of an element differed by 0.01 e in the median, and by about 0.3 e at most, in perchlorates, where our DFT code's match a calculation with all the electrons."}, "notes": ["A Bader charge is not an oxidation state: in a salt it's usually smaller, and in an alloy it also counts how the atoms share the space.", "Our own script averages the atoms' charges, and gives any maximum of the density on a bond between two like atoms of a non-metal or metalloid to those atoms.", "Electrons between the atoms, as in an electride, count as an atom's unless the density has a maximum there."], "structure": {"cell": {"a": 9.144, "c": 11.024}, "sites": [["Sc", "3a", 0, 0, 0], ["Mo", "18f", 0.0192, 0.176, 0.3996], ["S", "6c", 0, 0, 0.2298], ["S", "18f", 0.0026, 0.6192, 0.748]], "relaxed_in": "r²SCAN", "starting_structure": "a calculated one from the Alexandria database"}, "values": {"mean_charges_e": {"Sc": 1.87, "Mo": 0.98, "S": -0.97}, "mean_basin_volumes_Å3": {"Sc": 11.9, "Mo": 13.1, "S": 22.0}}, "ground_state": {"method": "r²SCAN", "program": "our DFT code", "energy_above_hull_meV_per_atom": 29, "magnetic_order": "none"}, "notes_on_the_results": {"notes": ["The remaining notes are on the crystal's structure and ground state.", "The crystal lies 29 meV per atom above another structure of this formula, one built by analogy with a form of LaMo₆S₈, in space group P1.", "The ground state's Fermi level lies about 0.2 eV below a gap of about 0.7 eV, with 1 hole between them for every 15 atoms."]}, "run_times": {"this_property": ["Our DFT code, r²SCAN single point with Bader charges (15 atoms, 432 k-points): 11 s on 16 vCPUs (AMD EPYC)."]}}